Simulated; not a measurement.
{"formula": "C21H15NS2", "space_group": "P-1", "property": "refractive index and optical absorption", "method": {"name": "r²SCAN+rVV10 by independent particles, moved to HSE06's gap, without excitons, local fields, phonons or spin–orbit coupling", "program": "dft", "known_error": "In our tests on three crystals of molecules or rare-gas atoms the refractive index was 6 to 9% too high, partly because their relaxed cells are denser than the measured ones."}, "notes": ["Local fields, which are strong in a molecule or a molecular ion, would lower the index most along its bonds, and can halve the birefringence.", "The onsets rest on HSE06's gap, which is too narrow in such crystals, and leave out excitons, which lower a real edge and so take back much of that error, or reverse it. In our two tests, that gap lay 0.3 and 0.4 eV above the measured edge of absorption.", "Coordinates of k are in the reciprocal axes of the conventional cell.", "The remaining notes are on the crystal's structure and ground state.", "In a crystal of molecules, the gap in r²SCAN+rVV10 was typically 35 to 45% narrower than by G₀W₀ in our tests."], "values": {"refractive_index_at_long_wavelengths": 1.99, "electronic_permittivity": 4.0, "refractive_index_at_589_nm": 2.15, "refractive_index_at_589_nm_by_polarisation": {"at 52° from b": 1.77, "at 45° from c": 2.08, "at 49° from a": 2.61}, "birefringence_at_long_wavelengths": 0.541, "birefringence_at_589_nm": 0.835, "abbe_number": 5.4, "onset_of_direct_absorption_at_1_per_μm_eV": 2.82, "onset_above_band_gap_eV": 0.1, "onset_of_direct_absorption_at_10_per_μm_eV": 2.95, "direct_absorption_at_589_nm_per_μm": 0, "efficiency_of_an_ideal_solar_cell_0.5_μm_thick_by_direct_absorption_percent": 6.5}, "structure": {"cell": {"a": 8.818, "b": 10.293, "c": 10.775, "alpha": 118.72, "beta": 102.9, "gamma": 96.65}, "sites": [["C", "2i", -0.0028, 0.3681, 0.2175], ["C", "2i", 0.0161, 0.8114, 0.0799], ["C", "2i", 0.0314, 0.218, 0.5935], ["C", "2i", 0.0642, 0.3442, 0.003], ["C", "2i", 0.0839, 0.7871, 0.8666], ["C", "2i", 0.071, 0.4327, 0.1514], ["C", "2i", 0.0909, 0.8772, 0.0145], ["C", "2i", 0.093, 0.1775, 0.6932], ["C", "2i", 0.1317, 0.7869, 0.4722], ["C", "2i", 0.2672, 0.2147, 0.7664], ["C", "2i", 0.3188, 0.7269, 0.5957], ["C", "2i", 0.3326, 0.1301, 0.8246], ["C", "2i", 0.3726, 0.3385, 0.7817], ["C", "2i", 0.3554, 0.2648, 0.3462], ["C", "2i", 0.3876, 0.6713, 0.6847], ["C", "2i", 0.4167, 0.7889, 0.5394], ["C", "2i", 0.3997, 0.7118, 0.0936], ["C", "2i", 0.4205, 0.2069, 0.4326], ["C", "2i", 0.4503, 0.3239, 0.2871], ["C", "2i", 0.4632, 0.6262, 0.15], ["C", "2i", 0.4972, 0.166, 0.8932], ["H", "2i", 0.0036, 0.4369, 0.3335], ["H", "2i", 0.1153, 0.2691, 0.559], ["H", "2i", 0.1191, 0.3965, 0.9518], ["H", "2i", 0.14, 0.8373, 0.8144], ["H", "2i", 0.1342, 0.5535, 0.2148], ["H", "2i", 0.1546, 0.9978, 0.0794], ["H", "2i", 0.2526, 0.034, 0.8132], ["H", "2i", 0.2291, 0.2642, 0.3236], ["H", "2i", 0.2712, 0.6831, 0.0393], ["H", "2i", 0.3131, 0.6265, 0.7303], ["H", "2i", 0.3252, 0.41, 0.7433], ["H", "2i", 0.3471, 0.1595, 0.4767], ["H", "2i", 0.3845, 0.5287, 0.1374], ["H", "2i", 0.3946, 0.366, 0.2183], ["H", "2i", 0.4545, 0.9021, 0.064], ["N", "2i", 0.1602, 0.727, 0.5559], ["S", "2i", 0.0401, 0.932, 0.2712], ["S", "2i", 0.3027, 0.8528, 0.4381]], "relaxed_in": "r²SCAN+rVV10", "starting_structure": "a measured one from the Crystallography Open Database"}, "ground_state": {"method": "r²SCAN+rVV10", "program": "dft", "energy_above_hull_meV_per_atom": 193, "magnetic_order": "none"}, "notes_on_the_results": {"notes": ["Every transition is moved up by 0.62 eV, which makes the least direct gap 2.81 eV, as in HSE06. The band gap in HSE06 is 2.72 eV, and without phonons nothing is absorbed between the two.", "The transition across r²SCAN+rVV10's least direct gap, at a point near k = (−0.19, 0.37, 0.17), is weak: its Kane energy 2|p|²/m is 0.04 eV, as a mean over polarisations. The first transition at that point whose mean Kane energy is 1 eV or more lies 0.23 eV higher.", "Some polarisation reaches 1 per μm at 2.81 eV, and at 3.07 eV all of them do, a spread of 0.26 eV. The first polarisation lies at 44° from a and the last nearly perpendicular to the ac plane, 88° apart.", "Up to 10 eV, the mean ε₂, smoothed by 0.1 eV, has peaks of 6.2 at 3.1 eV, 4.2 at 5.6 eV, 2.2 at 7.1 eV and 1.5 at 8.3 eV.", "The mean indices, the absorption, its onsets and the efficiency are from n and k averaged over the three principal polarisations, whose permittivities are the eigenvalues of the complex tensor. The electronic permittivity is the mean of those eigenvalues in the static limit, and so needn't be the mean index squared.", "Sunlight (AM1.5G) offers 3.8 mA/cm² above the band gap of 2.72 eV, of which a film 500 nm thick on a mirror, with no reflection at its front, absorbs 2.9 by direct transitions. With only the radiative loss of a perfect absorber with that gap, a film's efficiency would be 6.5%.", "At photon energies where a polarisation has a negative ε₁ and an ε₂ under 0.05, it reflects light and hardly absorbs it, so its k counts as zero in the absorption, the onsets and the efficiency.", "The remaining notes are on the crystal's structure and ground state.", "Its volume ends 7% smaller than in the measured structure from which it began. The calculation leaves out thermal and zero-point expansion."]}, "run_times": {"this_property": ["HSE06 single point with band energies (78 atoms, 12 k-points, bands at 8 k-points): 70 s on 32 vCPUs (Intel Xeon).", "r²SCAN+rVV10 single point with independent-particle optics (78 atoms, 36 k-points, 308 bands, k·p interpolation between the k-points): 2.1 min on 16 vCPUs (Intel Xeon).", "r²SCAN+rVV10 single point with independent-particle optics (78 atoms, 36 k-points, 1 k-point for the optics, 102 empty bands): 1.9 min on 16 vCPUs (Intel Xeon).", "Together these used 1.7 vCPU-hours."]}}